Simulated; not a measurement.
{"film": "amorphous In–Mg–Zn oxide (In:Mg:Zn = 3:1:2)", "defect": "an oxygen vacancy", "series": "Oxygen vacancies in amorphous In–Mg–Zn oxide (In:Mg:Zn = 3:1:2), from site to site", "method": "Plane-wave PAW DFT in our DFT code, at the one k-point (¼, ¼, ¼) and at the film's own fixed lattice. r²SCAN found the structures, with the middle of a smooth cutoff at 330 eV in the searches and then at 540 eV. HSE06, DD-PBE0 and HISS are single points at those structures, at 510 eV. DD-PBE0 has 1/ε∞ = 0.265 of exact exchange, by the film's calculated ε∞, and HISS is a double range-separated hybrid. An even number of electrons was relaxed without spin, and then tested for a lower magnetic state in r²SCAN, but in the hybrids only at saddles with a narrow gap. \"HSE06, relaxed\" is no single point, but has each structure converged again in HSE06. At each charge DFT relaxed starting structures about the site, and for a full shell that stayed there a learned potential proposed more. The lowest form at the site was taken, which needn't be the lowest in the cell. Where hops were searched, it then settled, step by step, into any lower minimum that it reaches with its electrons kept, either over less than 0.2 eV or, if that minimum is no hop away, by a way no higher than its lowest hop. Values are for the settled form unless they say otherwise. A vacancy lies at that O site of the perfect film which is left over when all O are matched to those by the least movement, so it can move while trapped electrons stay on some of the same metals. An ionised one often settles at another site, and its main level then includes that move. Annealing, which wasn't done, would let an ionised one find lower sites and the glass close up further about it, and so raise its levels. Where no other start held two electrons, some moved metals or an O by 1 to 3 Å to make room for them, and how fast such a form arises is unknown. A formation energy has the Fermi level at the conduction edge, counts O from ½O₂ and H from ½H₂ at rest, and has Kumagai and Oba's correction for a charge's images. A level (q/q′) is the Fermi level at which those charges tie. Levels are counted from the same method's conduction edge in the perfect cell, with its atoms at rest, so a negative one is in the gap and a positive one in the band. That edge is at Γ, from a 2×2×2 mesh. Electrons that spread over more than a quarter of the atoms are the band's, and give no value. Atoms' shares and charges, lengths and harmonic wavenumbers are r²SCAN's. A free energy adds the ideal gas and three modes for each atom that comes or goes, and no other change in the film's vibrations or edges. To see whether the glass itself had relaxed, each full shell's form was undone, with any missing O put back in the best of up to 25 holes. A form one hop away wasn't, and may include such a gain. It's the end of one of the lowest few hops, and others may end lower. A metal counts as bonded to O and to H within 2.65 and 2.45 Å for In, 2.65 and 2.45 Å for Mg and 2.5 and 2.25 Å for Zn. A bond to O is broken or made if it passes that by 0.15 Å on both sides. Coordinates are in Å from the O, the vacant site, the H or the middle of two H.", "film's_making": "The film is modelled by 6 cubic and periodic cells of 162 atoms, with no surface and no hydrogen of their own. They're fully oxidised (In at +3, Mg at +2, Zn at +2), so no cation dopes them, and they have no carriers. A learned potential cooled each from a melt, at 30 K/ps from 1,900 to 700 K, at no pressure. Its cations began mixed at random, and cells so small can't show whether they would separate. 1 more of this film's cells was dropped for beginning to crystallise. r²SCAN relaxed the cells to zero pressure, though a cube keeps a shear stress, mostly of 1 to 2 GPa, and aged them: it put a vacancy (neutral, and +2) or a proton at each O, or a hydride beside each metal atom, relaxed, undid that and relaxed again, and kept forms that were over 0.04 eV lower with no O–O or metal–metal bond. A wider search can still find lower ones. A sputtered or ALD film isn't made so, and its structure may differ.", "known_errors": "A random sample of defects was repeated, across some tens of amorphous oxides of In or Sn with various other cations. At the same structures, 34 r²SCAN levels differed in VASP by 0.03 eV, and 70 formation energies by 0.05 (root mean squares; 2 and 4% of the gap). From each method's conduction edge, 136 levels lay on average 0.53 eV higher in r²SCAN than in the RPA with G₀W₀'s edge, and 0.38 higher in HSE06 (20 and 14% of G₀W₀'s gap). DD-PBE0's and HISS's differed from the RPA's by 2 and 4% of it (root mean squares), though their gaps are 19 and 23% wider. None of those was a one-electron level, or that of a hydroxyl's own search. The following tests are of the same methods in amorphous In–Ga–Zn oxides, and not in this film. At 34 sites r²SCAN's search was repeated with twice the effort and another seed. Of their 60 forms, 49 kept their energy within 0.05 eV. Seven came out lower, by up to 0.4 eV (about 30% of r²SCAN's gap), and four higher, by up to 0.75. Forms in five compositions were relaxed again in cells eight times as large, in r²SCAN at the lower cutoff and with no new search. Some bare vacancies then gave their electrons to the band, and fell by 0.4 to 1.5 eV (30% of r²SCAN's gap or more), so the small cell can hold forms that a film wouldn't. They were all three neutral ones whose filled level lay within 0.3 eV of the conduction edge, three of 13 from there to 0.7, and seven of nine at +1 within 0.6, but none of 13 deeper forms. With electrons kept at the defect, 39 levels moved by 0.05 eV (root mean square; 4% of that gap), and 81 formation energies by 0.06, but 20 others, in which more than five atoms move over 0.5 Å, by 0.18 (15%). Where the ionised vacancy barely stays at its site, how far it settles depends on the search. ", "lab_check": "Nothing that this method gives for defects in this film has been checked against measurements. Against six measured amorphous oxides with Sn or Mg, HSE06's gaps were on average 31% too narrow, and HISS's and DD-PBE0's 12 and 15% off (root mean squares). What follows is of the same method in oxides of In, Ga and Zn alone. We found no measured thermodynamic level or formation energy of this defect in an amorphous film, so those and their trends with composition are unchecked. In crystalline ZnO, each method makes the vacancy deep, with no stable +1 charge, as is observed. Its filled level's depth there was 32% (1.0 eV) less than its absorption peak's energy in HSE06, which misses our bar of 0.8 eV, and 9 to 11% less in DD-PBE0 and HISS. With no bar set, 53 neutral vacancies' filled levels in amorphous InGaZnO₄ were compared with the mean optical depths of states in two sorts of transistor, which were put down to vacancies only by comparison with DFT. On average HSE06's were 17 and 31% too shallow, DD-PBE0's 36 and 13% too deep, and HISS's within 15%. HSE06's gap of amorphous InGaZnO₄ is 21% under measured ones, and DD-PBE0's and HISS's are 8 to 9% over.", "cell": {"atoms": "In36 Mg12 Zn24 O90", "side_Å": 12.67, "film's_density_g/cm³": 5.93}, "site": "cell 2, site 157 (In3Mg), an O that was chosen at random, apart from its cell's others", "that_O_in_the_perfect_film": {"its_metals_(and_how_many_O_each_has)": "Mg at 2.05 Å (5 O), In at 2.06 Å (5 O), In at 2.28 Å (5 O), In at 2.33 Å (6 O)", "Bader_charge_e": -1.35, "electron's_potential_energy_over_the_mean_at_O_eV": 0.38, "atoms_within_3.5_Å_xyz": "O 0.00 0.00 0.00; Mg 0.33 -2.00 0.34; In -1.09 0.98 1.45; In -0.80 -0.54 -2.07; In 1.89 1.29 0.40; O 0.62 -2.01 -1.63; O 0.94 1.10 2.35; O 0.66 2.80 -0.43; O -1.79 -2.24 0.59; O 2.83 0.15 -1.11; O -1.98 1.17 -2.03; O 1.97 -1.81 1.50; O -3.14 0.82 0.78; Zn -0.94 2.84 -1.61; Zn 2.11 -0.94 -2.55"}, "cell's_gap_eV": {"r²SCAN": 1.27, "HSE06": 2.3, "DD-PBE0": 3.13, "HISS": 3.19, "HSE06, relaxed": 2.34}, "calculated_static_permittivity_in_the_correction": 13.3, "charges": [{"charge": "+2", "starting_structures": "26", "film's_change": {"furthest_move": "O by 1.64 Å", "move_over_0.5_Å": "3 O and 1 In", "bonds_broken": "3 In–O and 1 Mg–O", "bonds_made": "2 In–O and 1 Mg–O"}, "atoms_within_3.5_Å_xyz": "Mg 0.08 -2.03 0.47; In -0.92 1.18 1.48; O 0.20 2.29 -0.05; O 0.53 -1.72 -1.45; O -0.72 -0.83 2.04; In 2.15 1.58 0.56; O 1.07 1.17 2.34; In -0.89 -0.83 -2.67; O -1.85 0.96 -2.06; O 2.74 0.31 -1.03; O 1.90 -1.80 1.40; O -1.91 -2.39 0.04; O -2.96 0.84 0.89; Zn -1.00 2.73 -1.60; Zn 2.09 -0.84 -2.47", "formation_energy_eV": {"r²SCAN": 2.25, "HSE06": 2.22, "DD-PBE0": 2.95, "HISS": 3.11, "HSE06, relaxed": 2.29}, "of_which_the_images'_correction_in_r²SCAN_eV": 0.41, "to_add_for_a_free_energy_eV": {"for its O, against 0.2 bar of O₂": {"100 °C": -0.38}}}, {"charge": "+1", "starting_structures": "1, of which 1 gave electrons to the conduction band", "no_form": "r²SCAN found none here, and the hybrids weren't tried."}, {"charge": "0", "starting_structures": "59, of which 50 gave electrons to the conduction band and 9 went to another place or bonding", "no_form": "r²SCAN found none here, and the hybrids weren't tried."}], "level_(+2/0)_from_the_conduction_edge_eV": "None was found: in r²SCAN no starting structure held further electrons at the defect while that stayed at its site, so there it's a shallow donor.", "note_on_the_runs": "A run of rough relaxations has up to four, with the time of all and the steps of the longest.", "run_times": ["rough r²SCAN relaxations of a search, in our DFT code, 32 runs (161 to 162 atoms): 52 to 1,770 s each on 4 vCPUs (AMD EPYC, Intel Xeon).", "relaxations with a learned potential, and not DFT (161 atoms): 6 s on one shared H100.", "r²SCAN relaxation and single point, in our DFT code, 2 runs (161 to 162 atoms): 215 to 222 s each on 8 vCPUs (Intel Xeon).", "single points in HSE06, DD-PBE0, HISS, with the search for lower states, in our DFT code, 2 runs (161 to 162 atoms): 627 to 651 s each on 16 vCPUs (AMD EPYC).", "HSE06 relaxation and single point, in our DFT code, 2 runs (161 to 162 atoms): 446 to 562 s each on 16 vCPUs (AMD EPYC).", "the molecule O₂ in each method, in our DFT code (2 atoms): 48 s on one H200.", "r²SCAN force constants by finite differences, in our DFT code (162 atoms): 280 s on 8 vCPUs (Intel Xeon).", "single points in r²SCAN, HSE06, DD-PBE0, HISS, with the search for lower states, in our DFT code (162 atoms): 2,436 s on 32 vCPUs (AMD EPYC).", "single points in HSE06, with the search for lower states, in our DFT code (162 atoms): 1,308 s on 32 vCPUs (Intel Xeon)."]}